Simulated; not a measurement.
{"material": "amorphous Si₁₅Sb₉Te₇₆", "nominal_atomic_percent": {"Sb": 9.0, "Si": 15.0, "Te": 76.0}, "how_its_cells_were_made": "A learned potential (a NEP) cooled 6 melts of about 100 atoms (starting temperature 1200 K) at 0.7 K/ps, under 0.3 GPa, and another, PET-MAD, annealed them. VASP, in r²SCAN+rVV10 without spin, then relaxed each glass's atoms and volume at 0 K. The melts were cooled under a load, which was chosen to bring six trial glasses near their measured densities. So fast a quench leaves more disorder than a real glass has, and the composition may really crystallise or unmix.", "cell": "Number 5 of 6. One cell's values scatter about the glass's.", "atoms_in_the_cell": {"Sb": 8, "Si": 15, "Te": 75}, "structure": {"method": "A learned potential's quench, last relaxed in r²SCAN+rVV10 by our DFT code.", "cubic_cell_side_angstrom": 15.217, "positions_angstrom": {"Sb": [[7.45, 10.46, 13.35], [3.23, 9.01, 14.93], [7.53, 0.69, 14.74], [8.92, 12.19, 3.49], [13.43, 5.63, 5.61], [13.31, 1.35, 4.63], [0.1, 9.19, 4.11], [15.21, 15.13, 0.89]], "Si": [[9.96, 1.02, 3.08], [0.97, 13.06, 5.32], [2.75, 6.17, 4.12], [11.3, 5.8, 13.38], [2.0, 6.51, 12.64], [5.79, 0.32, 9.31], [5.43, 2.17, 10.73], [13.6, 2.85, 7.89], [2.18, 13.02, 7.33], [13.67, 13.93, 12.69], [14.44, 11.65, 8.23], [14.55, 13.51, 9.64], [10.1, 13.2, 13.56], [14.12, 4.49, 11.63], [2.28, 11.89, 3.77]], "Te": [[14.0, 11.85, 5.71], [15.01, 7.68, 6.82], [5.75, 11.09, 2.06], [13.82, 6.84, 10.8], [10.16, 11.08, 12.19], [8.39, 6.26, 8.68], [8.26, 12.81, 0.02], [4.88, 6.18, 9.75], [12.39, 13.25, 14.75], [7.95, 7.56, 12.47], [15.21, 3.35, 5.92], [6.11, 10.09, 8.06], [7.53, 3.4, 11.36], [9.43, 7.28, 5.35], [12.22, 8.88, 6.89], [11.64, 14.26, 3.47], [10.69, 2.87, 4.54], [2.7, 14.48, 11.41], [0.79, 6.82, 2.64], [13.51, 2.04, 1.59], [8.85, 13.04, 9.99], [0.87, 0.09, 4.25], [9.0, 5.77, 14.4], [6.24, 3.3, 14.26], [11.38, 10.41, 2.98], [10.3, 13.18, 5.75], [15.13, 2.94, 9.9], [12.03, 3.49, 12.64], [0.89, 3.54, 2.21], [2.38, 1.48, 1.03], [6.45, 5.28, 2.85], [3.42, 3.82, 3.54], [11.05, 7.27, 11.35], [15.02, 12.03, 11.69], [12.68, 10.24, 9.29], [9.98, 1.59, 0.62], [12.48, 14.68, 10.58], [0.84, 8.6, 13.4], [6.75, 8.99, 0.48], [2.48, 12.83, 14.11], [0.83, 11.24, 1.86], [4.17, 6.56, 13.9], [13.04, 6.37, 15.12], [4.28, 14.16, 0.57], [12.76, 0.53, 7.39], [4.34, 1.66, 12.95], [2.86, 9.71, 4.98], [4.69, 7.67, 3.48], [1.65, 10.86, 8.55], [0.01, 0.59, 13.31], [2.24, 6.91, 10.14], [8.42, 3.46, 8.62], [8.78, 10.89, 8.08], [9.56, 0.04, 12.26], [4.17, 13.58, 3.59], [6.7, 6.8, 6.47], [1.32, 14.99, 8.73], [13.11, 9.09, 14.83], [0.88, 4.34, 13.24], [5.79, 8.86, 10.54], [7.0, 10.45, 4.5], [7.78, 15.19, 3.99], [10.56, 9.77, 0.45], [8.04, 0.0, 8.26], [4.06, 10.86, 12.88], [11.97, 7.78, 3.81], [3.82, 3.36, 9.16], [4.35, 1.1, 7.35], [6.69, 4.2, 5.45], [4.58, 13.24, 6.57], [6.2, 1.26, 2.11], [11.9, 4.71, 7.77], [8.94, 6.6, 2.69], [5.06, 13.37, 10.41], [2.4, 6.29, 6.58]]}}, "density": {"method": "The volume that VASP's r²SCAN+rVV10 gave after the learned potential's quench.", "known_error": "It was about 4% under the measured density in 32 chalcogenide glasses and films.", "g_per_cm3": 5.17}, "thermal_conductivity": {"method": "Calculated by the harmonic theory of Allen and Feldman, in r²SCAN+rVV10 without spin, by our plane-wave PAW DFT code. That relaxed the cell's atoms again at its volume, to 0.003 eV/Å, and found its force constants by perturbation theory, at 300 eV and Γ. They were interpolated to 4×4×4 wavevectors. The long-ranged forces of the Born charges are left out in this cell, where the filled and empty levels at that k-point, which may be a defect's, lie within 0.5 eV, and the levels there are smeared by 0.05 eV. A mode's diffusivity sums its couplings to the others by the heat flux, and we gave that sum's delta function a Gaussian's standard deviation of 0.3 meV, which is four spacings of the lower half of the modes. The modes have Bose–Einstein statistics, and the structure is frozen at every temperature. Anharmonicity, the long free paths of sound waves, any electrons' heat and a film's interfaces are left out.", "known_error": "It usually reads low, and it failed its check on changes. For about 35 chalcogenide glasses and films at room temperature, it gave a median of about 0.75 of the measured value, and 0.6 to 1.15 for eight in ten. Most bulk selenides read about 0.7, as did Ge₂Sb₂Te₅, the best-measured film, while one laboratory's films and two Te-rich glasses mostly read high. It followed the changes among bulk Ge–Ga–Se glasses, but among like tellurides it did worse than assuming none. Other temperatures are unchecked, and many such glasses soften or crystallise below 600 K.", "cautions": ["Some of these results are doubtful; see the notes after them."], "at_300_k_w_per_m_k": 0.127, "along_x_y_and_z_at_300_k_w_per_m_k": [0.118, 0.136, 0.128], "by_temperature_w_per_m_k": {"100 K": 0.12, "150 K": 0.124, "200 K": 0.126, "250 K": 0.127, "300 K": 0.127, "400 K": 0.128, "500 K": 0.128, "600 K": 0.128}, "notes_on_the_results": {"cautions": ["In this cell, some interpolated modes away from Γ are imaginary, and are left out."]}}, "run_times": ["r²SCAN+rVV10 relaxation, perturbation theory and Allen–Feldman sums in our DFT code (98 atoms): 2,680 s on 16 vCPUs (AMD EPYC)."]}